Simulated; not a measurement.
{"formula": "AgNbO3", "space_group": "Pbcm", "property": "relaxed structure and ground state", "method": {"name": "vdW-DF3-opt2", "program": "VASP 6.6.1", "in_general": "The crystal is relaxed with density functional theory in VASP, a plane-wave PAW code, using vdW-DF3-opt2, a nonlocal van der Waals functional, with spin. DFT starts from a learned potential's guess (PET-MAD or PET-OMat) where that lies near the starting structure, and from the starting structure too where the guess goes far. A few collinear magnetic orders are tried wherever a moment survives, and the relaxation keeps the starting symmetry unless such an order lowers it. All this is at 0 K, for perfectly ordered crystals, without zero-point energy, spin–orbit coupling or a Hubbard U. VASP gives the energies, forces and stresses, and our own optimiser moves the atoms and the cell, with the stress corrected for the finite cutoff."}, "structure": {"cell": {"a": 5.558, "b": 5.631, "c": 15.606}, "sites": [["Ag", "4c", 0.2428, 0.25, 0], ["Ag", "4d", 0.2392, 0.2237, 0.25], ["Nb", "8e", 0.256, 0.7216, 0.125], ["O", "4c", 0.8143, 0.25, 0], ["O", "4d", 0.3109, 0.7729, 0.25], ["O", "8e", 0.0418, 0.0352, 0.6412], ["O", "8e", 0.4587, 0.0426, 0.1088]], "relaxed_in": "vdW-DF3-opt2", "starting_structure": "a measured one from the Crystallography Open Database", "before_relaxation": {"space_group": "Pbcm", "cell": {"a": 5.546, "b": 5.603, "c": 15.636}, "sites": [["Ag", "4c", 0.2445, 0.25, 0], ["Ag", "4d", 0.2423, 0.2274, 0.25], ["Nb", "8e", 0.2548, 0.7234, 0.125], ["O", "4c", 0.8043, 0.25, 0], ["O", "4d", 0.3022, 0.7664, 0.25], ["O", "8e", 0.0334, 0.0273, 0.6387], ["O", "8e", 0.4662, 0.0364, 0.1113]]}}, "values": {"volume_Å3_per_atom": 12.21, "density_g_per_cm3": 6.77, "formation_energy_eV_per_atom": -2.022, "band_gap_eV": 1.62, "least_direct_gap_eV": 1.66, "magnetic_order": "none"}, "measured": ["Measured at 292 K: a = 5.546 Å, b = 5.603 Å and c = 15.636 Å (Fábry et al., Acta Crystallographica C, 2000; COD 1100916). The relaxed volume is 0.5% larger. In the measured cell, the relaxed fractional coordinates put every atom within 0.08 Å of its measured place."], "notes_on_the_results": {"notes": ["Relaxed AgNbO₃: space group Pbcm, 40 atoms in the primitive cell, 12.21 Å³ per atom, 6.77 g/cm³", "Neighbours: Ag1 has 9 O (3 at 2.38 and 6 at 2.75 to 2.89 Å) [3 more O at 3.15 to 3.18 Å]. Ag2 has 8 O at 2.44 to 2.73 Å [2 more O at 3.07 to 3.12 Å]. Nb has 6 O at 1.89 to 2.16 Å [NbO₆ octahedron, uneven bonds, angles 83 to 98°]. O1 has 2 Nb at 2.00 Å (157° apart) and 3 Ag (1 at 2.38 and 2 at 2.83 Å). O2 has 2 Nb at 2.00 Å (156° apart) and 2 Ag at 2.52 and 2.57 Å. O3 and O4 have 2 Nb (1 at 1.89 to 1.90 and 1 at 2.15 to 2.16 Å) (151 to 162° apart) and 3 Ag (1 at 2.38 to 2.44 and 2 at 2.72 to 2.89 Å). The shortest Ag–Nb distance is 3.30 Å, Ag–Ag 3.87 Å and Nb–Nb 3.90 Å.", "Formation energy: −2.022 eV per atom, from fcc Ag (space group Fm-3m), bcc Nb (space group Im-3m) and O₂ molecules.", "Magnetism: no moments survive from a start with parallel spins.", "Band gap (vdW-DF3-opt2): 1.62 eV, indirect, from a point near k = (0.45, 0.15, 0) to a point near k = (0.5, 0.48, 0). The least direct gap is 1.66 eV, at a point near k = (0.5, 0.47, 0). Here k is in the reciprocal axes of the conventional cell."]}, "run_times": {"this_calculation": ["The learned potential PET-MAD, first guess at the structure, which DFT may not use (40 atoms): 9 s on 4 vCPUs (AMD EPYC).", "VASP, vdW-DF3-opt2 single point, 2 runs (40 atoms): 11 min (50 k-points) and 11 min (12 k-points, spin-polarised, light settings) on 32 vCPUs.", "The learned potential PET-OMat, finite-difference Hessian to precondition DFT's relaxation (40 atoms): 18 s on 4 vCPUs (AMD EPYC).", "VASP, vdW-DF3-opt2 relaxation (40 atoms, 12 k-points, 5 steps): 20 min on 32 vCPUs (AMD EPYC).", "VASP, vdW-DF3-opt2 single point with band energies (40 atoms, 18 k-points, bands at 119 k-points): 36 min on 32 vCPUs (AMD EPYC).", "Together these used 42 vCPU-hours."]}}